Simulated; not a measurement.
{"formula": "Ba2Ag3ZnBi4", "space_group": "P-4m2", "property": "orbital make-up of the electronic states", "method": {"name": "r²SCAN+rVV10, with Löwdin's projections of the states", "program": "our DFT code", "known_error": "In our tests on 61 crystals, our DFT code and VASP agreed within 0.05 eV on a centre and 1 point on a share nine times in ten, but another choice of orbitals often changes a share by 10 to 60% of itself, and typically moves a centre by 0.1 eV, or by 0.3 for an early metal's d and 0.7 for a metal's p."}, "notes": ["Our DFT code projects the states on free atoms' orbitals, made orthogonal by Löwdin's method, and our own script averages over energy, so counts and shares are approximate.", "A shell's centre is the mean energy of the middle 80% of its filled states, over all its element's atoms, and its marks are the means around their 10% and 90% points. Its count includes its share of the bonds, so a formally empty shell has one too.", "In our tests against measurement (in arXiv:1505.05245 and arXiv:2007.11150), r²SCAN put the d states of Zn and Cd 1.6 to 3.2 eV too high.", "Energies are from the Fermi level, and states are counted down to −12 eV, or −17 for Ba 5p, Zn 3d, Bi 6s and Bi 6p. A shell may have gaps between its marks, so its centre is a mean and needn't be a level. Weight in a distant band can pull a mark far out, and the centre too.", "Densities of states are of both spins, and are converged to about 5%, except beside narrow peaks and in dips. Those at the Fermi level are averaged over about 0.1 eV, so beside a steep edge they take in its tail.", "The rest of the states lies in shells that aren't named, such as most elements' outer s, or in no orbital, as between the atoms. Most metals' empty p shells aren't projected on, so their neighbours' counts and shares take in part of that weight.", "The empty d shell of Ba is projected on for the shares, and not for the counts.", "The d shell of Ba is wide enough to take in part of the neighbours' states, so its weight at the Fermi level can be too high.", "These states are calculated without spin–orbit coupling, which would split Ba 5p and Bi 6p."], "values": {"filled_shells": {"Ba 5p": {"electrons_per_atom": 6.0, "centre_eV": -14.3, "lower_mark_eV": -14.4, "upper_mark_eV": -14.0}, "Ag 4d": {"electrons_per_atom": 9.9, "centre_eV": -5.08, "lower_mark_eV": -5.6, "upper_mark_eV": -4.1}, "Zn 3d": {"electrons_per_atom": 10.0, "centre_eV": -7.76, "lower_mark_eV": -7.8, "upper_mark_eV": -7.7}, "Bi 6s": {"electrons_per_atom": 1.9, "centre_eV": -11.17, "lower_mark_eV": -12.1, "upper_mark_eV": -6.5}, "Bi 6p": {"electrons_per_atom": 4.1, "centre_eV": -2.73, "lower_mark_eV": -5.6, "upper_mark_eV": -0.7}}, "states_at_the_fermi_level_per_eV_per_atom": 0.15, "mean_states_per_eV_per_atom_in_ranges_from_the_fermi_level": {"−1.5 to 0 eV": 0.38, "−0.3 to 0 eV": 0.22, "0 to 0.3 eV": 0.17, "0 to 1.5 eV": 0.32}, "shares_at_the_fermi_level_percent": {"Bi 6p": 59, "Ba 5d": 14, "Ag 4d": 5, "Bi 6s": 5, "the rest": 17}, "states_at_the_fermi_level_per_eV_per_atom_of_its_element": {"Ba 5d": 0.1, "Ag 4d": 0.028, "Zn 3d": 0.002, "Bi 6s": 0.018, "Bi 6p": 0.23}}, "structure": {"cell": {"a": 4.935, "c": 11.786}, "sites": [["Ba", "2g", 0, 0.5, 0.2425], ["Ag", "1a", 0, 0, 0], ["Ag", "2g", 0, 0.5, 0.6352], ["Zn", "1b", 0.5, 0.5, 0], ["Bi", "1c", 0.5, 0.5, 0.5], ["Bi", "1d", 0, 0, 0.5], ["Bi", "2g", 0, 0.5, 0.8717]], "relaxed_in": "r²SCAN+rVV10", "starting_structure": "a calculated one from the Alexandria database"}, "ground_state": {"method": "r²SCAN+rVV10", "program": "our DFT code", "energy_above_hull_meV_per_atom": 33, "magnetic_order": "none"}, "notes_on_the_results": {"notes": ["Within 1.5 eV of the Fermi level the density of states, per eV and atom and averaged over about 0.1 eV, is highest (0.69) at the upper end of that range. Within 1.5 eV of the Fermi level it is lowest (0.12) at +0.30 eV.", "The remaining notes are on the crystal's structure and ground state.", "Spin–orbit coupling takes the ground state's density of states at the Fermi level from 0.15 to 0.19 per eV per atom."]}, "run_times": {"this_property": ["Our DFT code, r²SCAN+rVV10 single point with density of states, 2 runs (10 atoms, 147 k-points, 1,014-point k-mesh for the density of states): 42 to 47 s each on 16 vCPUs (AMD EPYC).", "Of these, the runs added for the analysis of the shells (methods run: r²SCAN+rVV10) used 11 vCPU-minutes.", "Of these, the runs added for the analysis of the Fermi level (methods run: r²SCAN+rVV10) used 13 vCPU-minutes.", "A calculation may also rest on runs that weren't added for it."]}}